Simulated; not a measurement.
{"formula": "MgHgCd2Se4", "space_group": "I-42m", "property": "spin–orbit splittings at the band edges", "method": {"name": "r²SCAN with spin–orbit coupling", "program": "dft", "known_error": "In our tests on 11 semiconductors with no atom heavier than tellurium, r²SCAN's split-off energies were typically 5% under the measured ones (in Carrier and Wei, arXiv:cond-mat/0403409), while its gaps are usually too narrow, and its spin splittings have had only one test against measurement (Sakano et al., arXiv:1205.3005)."}, "notes": ["The bands, and so the gap, were made self-consistent with spin–orbit coupling, with no atom moved.", "The remaining notes are on the crystal's structure and ground state.", "Without spin–orbit coupling, a narrow gap in r²SCAN+rVV10 of a compound of Sb, Te, Hg or Tl can be too wide as well as too narrow.", "With spin–orbit coupling a gap in r²SCAN+rVV10 is usually too narrow, so it needn't be nearer the real one than the gap without."], "values": {"r²SCAN_gap_without_the_coupling_eV": 1.16, "r²SCAN_gap_with_the_coupling_eV": 1.06, "valence_top_at": "Γ", "conduction_bottom_at": "Γ", "valence_split_off_energy_eV": 0.32, "valence_spin_splitting_meV": 1, "valence_spin_splitting_coefficient_α_eV_Å": 0.08, "conduction_spin_splitting_meV": 0, "conduction_spin_splitting_coefficient_α_eV_Å": "under 0.05"}, "structure": {"cell": {"a": 6.058, "c": 12.169}, "sites": [["Mg", "2a", 0, 0, 0], ["Hg", "2b", 0, 0, 0.5], ["Cd", "4d", 0, 0.5, 0.25], ["Se", "8i", 0.2423, 0.2423, 0.1232]], "relaxed_in": "r²SCAN+rVV10", "starting_structure": "a calculated one from the Alexandria database"}, "ground_state": {"method": "r²SCAN+rVV10", "program": "dft", "energy_above_hull_meV_per_atom": 18, "magnetic_order": "none"}, "notes_on_the_results": {"notes": ["Without the coupling, the valence edge at Γ has three levels within 15 meV. With it, the second pair of levels there lies 8.9 meV lower than the first, and the third 327 meV lower. That fits one threefold level which the crystal field has split, with a split-off energy of 322 meV, though the levels' orbitals weren't examined.", "Without the coupling, the conduction edge isn't a threefold level that lies clear of the other bands, so it gets no split-off energy.", "Spins at the valence edge: the band's two branches lie within 1 meV of each other. Near Γ they part by 2αk, with a linear coefficient α of 0.08 eV Å across [0 0 1] and next to nothing along it. The spins turn the opposite way to k as k goes round the point, in Dresselhaus's pattern. Their component along any one axis makes up at most 50% of their squared length, with each direction of k weighted by its splitting squared.", "Spins at the conduction edge: the band's two branches lie within 1 meV of each other. Near Γ they have no splitting that is linear in k, or one with a coefficient under 0.05 eV Å."]}, "run_times": {"this_property": ["r²SCAN single point, 2 runs (8 atoms): 10 s (75 k-points) and 16 s (200 k-points) on 4 vCPUs (Intel Xeon).", "r²SCAN single point with band energies, 2 runs (8 atoms, 75 k-points): 11 s (bands at 3 k-points) and 28 s (bands at 49 k-points) on 4 vCPUs (Intel Xeon).", "r²SCAN+SOC single point with band energies (8 atoms, 75 k-points, with a search for the band edges): 63 s on 16 vCPUs (AMD EPYC).", "Together these used 21 vCPU-minutes."]}}